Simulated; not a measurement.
{"formula": "MoSe2", "space_group": "P6_3/mmc", "property": "relaxed structure and ground state", "method": {"name": "r²SCAN", "program": "ABINIT 10.8.3", "in_general": "The crystal is relaxed with density functional theory in ABINIT, a plane-wave PAW code, using r²SCAN, a meta-GGA functional, with spin. DFT starts from a learned potential's guess (PET-MAD or PET-OMat) where that lies near the starting structure, and from the starting structure too where the guess goes far. A few collinear magnetic orders are tried wherever a moment survives, and the relaxation keeps the starting symmetry unless such an order lowers it. All this is at 0 K, for perfectly ordered crystals, without zero-point energy, spin–orbit coupling, a Hubbard U or long-range dispersion forces. ABINIT's PAW files are the JTH set, which was made with PBE."}, "structure": {"cell": {"a": 3.323, "c": 13.624}, "sites": [["Mo", "2c", "1/3", "2/3", 0.25], ["Se", "4f", "1/3", "2/3", 0.6285]], "relaxed_in": "r²SCAN", "starting_structure": "a calculated one from the Materials Project", "before_relaxation": {"space_group": "P6_3/mmc", "cell": {"a": 3.322, "c": 13.543}, "sites": [["Mo", "2c", "1/3", "2/3", 0.25], ["Se", "4f", "1/3", "2/3", 0.6278]]}}, "values": {"volume_Å3_per_atom": 21.71, "density_g_per_cm3": 6.47, "formation_energy_eV_per_atom": -0.752, "band_gap_eV": 1.17, "least_direct_gap_eV": 1.47, "magnetic_order": "none"}, "measured": ["Measured at an unlisted temperature: a = 3.288 Å and c = 12.900 Å (James and Lavik, Acta Crystallographica 16, 1183, 1963; COD 2310945). The relaxed volume is 7.9% larger. Only the cell is compared, since that entry's coordinates are uncertain."], "notes_on_the_results": {"notes": ["Relaxed MoSe₂: space group P6_3/mmc, 6 atoms in the primitive cell, 21.71 Å³ per atom, 6.47 g/cm³", "Neighbours: Mo has 6 Se at 2.53 Å and 6 Mo at 3.32 Å [MoSe₆ trigonal prism]. Se has 3 Mo at 2.53 Å.", "The strongest bonds, judged by their lengths, form layers, and the shortest contact between those is Se–Se at 3.99 Å.", "Formation energy: −0.752 eV per atom, from bcc Mo (space group Im-3m) and trigonal Se (space group P3_121).", "Magnetism: no moments survive from a start with parallel spins.", "Band gap (r²SCAN): 1.17 eV, indirect, from Γ to a point near k = (0.18, 0.18, 0). The least direct gap is 1.47 eV, at K. Here k is in the reciprocal axes of the conventional cell."]}, "run_times": {"this_calculation": ["ABINIT, r²SCAN single point (6 atoms, 72 k-points, spin-polarised, light settings): 1.7 min on 16 vCPUs (AMD EPYC).", "The learned potential PET-OMat, finite-difference Hessian to precondition DFT's relaxation, 2 runs (6 atoms): 8 to 11 s each on 4 vCPUs (AMD EPYC).", "ABINIT, r²SCAN relaxation, 2 runs (6 atoms): 3.7 min (243 k-points, 3 steps) and 6.0 min (72 k-points, 5 steps) on 16 vCPUs (AMD EPYC).", "ABINIT, r²SCAN single point with band energies (6 atoms, 98 k-points, bands at 81 k-points): 1.8 min on 16 vCPUs (Intel Xeon).", "Together these used 3.5 vCPU-hours."]}}